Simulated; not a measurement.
{"formula": "Yb2Te4SO14", "space_group": "P-1", "property": "relaxed structure and formation energy", "method": {"name": "r²SCAN", "program": "dft", "known_error": "On oxides and halides in our tests, it missed measured formation enthalpies by 0.07 eV per atom and volumes by 1% on average. Its competing phases and elements may have used any of our builds. Put on one zero, their energies agreed within 0.13 meV per atom in nine of ten, but about one magnetic run in fifty ended in another state."}, "notes": ["The values with spin–orbit coupling rest on a further run, with no atom moved and the spins started along c. All the others leave it out.", "The hull is built from a list of measured and predicted phases of these elements, in the same method. Most of those were relaxed by a learned potential and then loosely by DFT, which in a few left the potential's cell as it was.", "A label such as Yb1 counts that element's sites, in the structure's order.", "The formation energy is relative to fcc Yb, trigonal Te, orthorhombic S₈ and O₂ molecules.", "Our list of phases has no other structure of this formula, so none was compared.", "r²SCAN binds trivalent Yb too weakly, by about 0.6 eV for each Yb atom beyond its usual error, and divalent YbCl₂ by 0.4, in our tests against measurement. It also puts Yb's filled 4f levels too high, which narrows the gap of a compound of divalent Yb or closes it.", "Beside the open 4f shell of trivalent Ce, Eu or Yb, the gap in r²SCAN usually opens at the 4f levels, and was 4 to 8 times too narrow in our tests on five oxides.", "r²SCAN can choose the wrong magnetic order, or give one to a crystal that really has none."], "caution": "Some of these results are doubtful; see the notes after them.", "values": {"formation_energy_eV_per_atom": -1.793, "energy_above_hull_meV_per_atom": 0, "cohesive_energy_eV_per_atom": 4.45, "band_gap_eV": 0.53, "gap_is_direct": true, "least_direct_gap_eV": 0.53, "density_g_per_cm3": 6.21, "volume_Å3_per_atom": 14.17, "magnetic_order": "antiferromagnetic", "kind_of_order_is_decided_in_this_method": false, "net_moment_μB_per_formula_unit": 0.0, "formation_energy_with_spin_orbit_eV_per_atom": -1.793, "band_gap_with_spin_orbit_eV": 0.49, "dimensions_of_bonding": 3, "is_polar": false, "nearest_neighbours_Å": {"S–O": 1.47, "Te–O": 1.84, "Yb–O": 2.12}, "neighbours": {"Yb1": "9 O at 2.28 to 2.74 Å", "Yb2": "7 O at 2.12 to 2.42 Å [distorted YbO₇ pentagonal bipyramid]", "Te1, Te2 and Te4": "4 O (3 at 1.84 to 2.04 and 1 at 2.29 to 2.45 Å)", "Te3": "3 O (1 at 1.87, 1 at 1.88 and 1 at 1.91 Å) [TeO₃ trigonal pyramid]", "S": "4 O (1 at 1.47, 1 at 1.48 and 2 at 1.49 Å)", "O1 and O3": "1 S at 1.48 to 1.49 Å and 1 Yb at 2.28 to 2.46 Å", "O2": "1 Te at 1.90 Å and 3 Yb (1 at 2.33, 1 at 2.42 and 1 at 2.74 Å)", "O4": "2 Te at 1.90 and 2.44 Å and 2 Yb at 2.39 and 2.42 Å", "O5 and O9": "1 S at 1.47 to 1.49 Å", "O6": "1 Te at 1.84 Å and 1 Yb at 2.12 Å", "O7, O10 and O12": "1 Te at 1.87 to 1.88 Å and 2 Yb at 2.23 to 2.46 Å", "O8 and O14": "2 Te (1 at 1.87 to 1.88 and 1 at 2.29 to 2.45 Å) and 1 Yb at 2.31 to 2.40 Å", "O11 and O13": "2 Te at 1.91 to 2.04 Å (131 to 134° apart)"}, "shortest_distances_of_other_pairs_Å": {"Yb–Yb": 3.67}, "lowest_mixture_of_other_formulas": [{"formula": "Yb2Te5O13", "space_group": "P-1", "share_of_atoms": 0.476, "formation_energy_eV_per_atom": -1.735, "structure_is_from": "the Materials Project"}, {"formula": "Yb2Te2S2O13", "space_group": "P-1", "share_of_atoms": 0.452, "formation_energy_eV_per_atom": -1.969}, {"formula": "TeO2", "space_group": "P4_32_12", "share_of_atoms": 0.071, "formation_energy_eV_per_atom": -1.056, "structure_is_from": "the Materials Project"}], "energy_above_that_mixture_meV_per_atom": 0}, "measured": ["Measured at 100 K: a = 6.743 Å, b = 9.243 Å, c = 9.780 Å, α = 89.94°, β = 72.49° and γ = 88.82° (Lin et al., Inorganic Chemistry, 2014; COD 4340769). The relaxed volume is 2.4% larger. In the measured cell, the relaxed fractional coordinates put every atom within 0.09 Å of its measured place.", "Measured: volume 13.84 Å³/atom (100 K, diffraction)."], "structure": {"cell": {"a": 6.779, "b": 9.335, "c": 9.853, "alpha": 90.35, "beta": 72.73, "gamma": 89.09}, "sites": [["Yb", "2i", 0.1313, 0.1957, 0.4218], ["Yb", "2i", 0.2486, 0.9797, 0.7191], ["Te", "2i", 0.1247, 0.2516, 0.0428], ["Te", "2i", 0.2686, 0.8997, 0.2135], ["Te", "2i", 0.4263, 0.6374, 0.8561], ["Te", "2i", 0.4433, 0.6965, 0.4582], ["S", "2i", 0.0168, 0.4533, 0.7142], ["O", "2i", 0.0182, 0.3785, 0.5815], ["O", "2i", 0.024, 0.9244, 0.3675], ["O", "2i", 0.0869, 0.4038, 0.2815], ["O", "2i", 0.0854, 0.123, 0.1967], ["O", "2i", 0.0942, 0.6274, 0.1592], ["O", "2i", 0.1757, 0.1102, 0.9053], ["O", "2i", 0.2224, 0.8136, 0.5625], ["O", "2i", 0.2245, 0.783, 0.8784], ["O", "2i", 0.2336, 0.4763, 0.7137], ["O", "2i", 0.3517, 0.1658, 0.5649], ["O", "2i", 0.3981, 0.7355, 0.2767], ["O", "2i", 0.4103, 0.0294, 0.2949], ["O", "2i", 0.4251, 0.2523, 0.0437], ["O", "2i", 0.4351, 0.3174, 0.332]], "relaxed_in": "r²SCAN", "before_relaxation": {"source": "a measured one from the Crystallography Open Database", "space_group": "P-1", "cell": {"a": 6.743, "b": 9.243, "c": 9.78, "alpha": 89.94, "beta": 72.49, "gamma": 88.82}, "sites": [["Yb", "2i", 0.13, 0.1955, 0.4202], ["Yb", "2i", 0.2506, 0.978, 0.7188], ["Te", "2i", 0.1252, 0.2538, 0.0401], ["Te", "2i", 0.2692, 0.8985, 0.2122], ["Te", "2i", 0.4264, 0.6348, 0.8599], ["Te", "2i", 0.4442, 0.695, 0.4585], ["S", "2i", 0.0177, 0.4513, 0.7165], ["O", "2i", 0.0211, 0.3785, 0.5817], ["O", "2i", 0.0243, 0.9259, 0.3678], ["O", "2i", 0.0806, 0.4036, 0.281], ["O", "2i", 0.0855, 0.1245, 0.1943], ["O", "2i", 0.1006, 0.6296, 0.1572], ["O", "2i", 0.1757, 0.1125, 0.9024], ["O", "2i", 0.2207, 0.8111, 0.5638], ["O", "2i", 0.2246, 0.7823, 0.8801], ["O", "2i", 0.2321, 0.4703, 0.7201], ["O", "2i", 0.3552, 0.1632, 0.5625], ["O", "2i", 0.3989, 0.7337, 0.2767], ["O", "2i", 0.41, 0.0302, 0.2924], ["O", "2i", 0.4268, 0.2565, 0.0386], ["O", "2i", 0.4323, 0.3215, 0.3291]]}}, "notes_on_the_results": {"notes": ["DFT reaches this structure both by itself and after a learned potential has taken the relaxation's first steps. No distortion of lower symmetry was looked for, except any that an order of spins or orbitals brings, so the crystal may be unstable against one.", "The lowest orders that were compared lie within 1 meV per magnetic atom of each other, so in this method the crystal would order only below about 10 K, if at all, unless other pairs of spins couple more strongly.", "Through its 9 O, Yb1 shares faces with 1 Yb and 1 Te, edges with 2 Yb and 1 Te, and corners with 1 Yb, 4 Te and 2 S. Through its 7 O, Yb2 shares a face with 1 Yb, edges with 1 Yb and 2 Te, and corners with 1 Yb and 5 Te. Through its 3 to 4 O, each Te shares a face with 0 to 1 Yb, an edge with 0 to 1 Yb, and corners with 2 to 3 Yb and 2 to 3 Te (Te–O–Te 125 to 134°). Through its 4 O, S shares corners with 2 Yb.", "The relaxed crystal is itself among the listed phases, and the Materials Project or the COD lists a sample in its space group.", "The magnetic order is undecided, since the lowest states are too close to rank with confidence.", "The band gap is direct, at the zone-boundary point k = (0, 0.5, −0.5). The conduction bands are as low at Γ, to within 0.01 eV. Here k is in the reciprocal axes of the conventional cell.", "Spin–orbit coupling changes the gap by at most a third, and on average narrows the direct gaps by under a third of the least one, so the bands are taken not to be inverted by it. Its band edges weren't searched for again with spin–orbit coupling, so its gap with that may be too wide."]}, "run_times": {"relaxation_and_ground_state": ["The learned potential PET-MAD, first guess at the structure, which DFT may not use (42 atoms): 29 s on 4 vCPUs (AMD EPYC).", "r²SCAN single point, 48 runs: from 14 s (42 atoms, 24 k-points, light settings) to 1.9 min (42 atoms, 72 k-points, spin-polarised) on 16 vCPUs (AMD EPYC), summing to 37 min.", "r²SCAN relaxation, 2 runs (42 atoms, spin-polarised): 77 s (20 k-points, 9 steps) and 2.3 min (40 k-points, 11 steps) on 16 vCPUs (AMD EPYC).", "r²SCAN single point with band energies, 3 runs (42 atoms, spin-polarised): from 78 s (24 k-points, bands at 12 k-points) to 3.6 min (72 k-points, bands at 129 k-points) on 16 vCPUs (AMD EPYC), summing to 8.0 min.", "r²SCAN+SOC single point with band energies (42 atoms, 24 k-points, bands at 12 k-points): 4.4 min on 16 vCPUs (AMD EPYC).", "Together these used 14 vCPU-hours."]}}